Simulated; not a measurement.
{"formula": "YAl3(BO3)4", "space_group": "R32", "property": "point defect", "of": {"defect": "interstitial H"}, "method": {"name": "HSE06 supercell at one k-point, with the atoms held where r²SCAN left them after a search in PBEsol, and corrected for its size", "program": "VASP 6.6.1, with our DFT code for the band gap and the permittivities, and pydefect 0.10.1 for the correction", "known_error": "Hydrogen's levels were 0.09 eV from measured ones on average in eight semiconductors, though in wide gaps it came out deep where a shallow state is also seen."}, "notes": ["Charges from +1 to −1 were calculated, in a supercell of 120 atoms whose images lie 11.0 Å apart. There, at one mean-value k-point, away from Γ, VASP relaxed ten defect structures with PBEsol, and then, with r²SCAN, the best at each charge that the defect held. A relaxation stops, often at its first step in the second functional, once it is predicted to gain under 4 meV more in the first or 8 meV in the second, and that gain is counted. One that runs out of steps may have up to 50 meV left. The size correction (after Kumagai and Oba) uses a static permittivity of 9.8 to 10.9 by axis.", "Only its likeliest places were calculated, so a lower one may have been missed. Only the nearest neighbours are listed, so longer bonds may be left out.", "The remaining notes are on the crystal's structure and ground state.", "The gap in r²SCAN is typically 20 to 30% too narrow, by our tests."], "caution": "Some of these results are doubtful; see the notes after them.", "values": {"host_band_gap_eV": 7.37, "stable_charges": [1, -1], "transition_levels": [{"charges": "+1/-1", "above_valence_band_eV": 4.14, "below_conduction_band_eV": 3.23}]}, "structure": {"cell": {"a": 9.286, "c": 7.225}, "sites": [["Y", "3a", 0, 0, 0], ["Al", "9d", 0.4442, 0, 0], ["B", "3b", 0, 0, 0.5], ["B", "9e", 0.557, 0, 0.5], ["O", "9e", 0.1488, 0, 0.5], ["O", "9e", 0.4087, 0, 0.5], ["O", "18f", 0.0331, 0.816, 0.1881]], "relaxed_in": "r²SCAN", "starting_structure": "a calculated one from the Materials Project"}, "ground_state": {"method": "r²SCAN", "program": "our DFT code", "energy_above_hull_meV_per_atom": 0, "magnetic_order": "none"}, "notes_on_the_results": {"notes": ["VASP then ran HSE06 on three of the defect's structures and on the perfect cell, with the atoms held. Those are the states that were stable in r²SCAN or might become so, and the hybrid hasn't tested any other charge. The valence-band top is the perfect cell's highest level, moved by r²SCAN's step from its k-point to the true top, and the gap of 7.4 eV is HSE06's by our DFT code.", "As the Fermi level rises through the gap, the defect's charge goes from +1 to −1. (+1/−1) lies 4.14 eV above the valence-band top and 3.23 eV below the conduction-band bottom. It takes more than one electron at once (negative U), and there the charge 0 lies 1.60 eV higher.", "Counting from the valence-band top, the study from r²SCAN's energies, in the same gap, has (+1/−1) at 4.14 eV.", "At a charge of +1, it has 1 O at 1.01 Å. At a charge of −1, it has 1 B at 1.21 Å and 1 Y at 1.95 Å.", "HSE06 often makes so wide a gap too narrow, by a few tenths of an eV or, in the widest, by over 2 eV, so levels may lie further from one edge or both than is given, and one just inside the true gap may be missed."]}, "run_times": {"this_property": ["Our DFT code, r²SCAN single point (20 atoms, 4×4×4 k-mesh): 9 s on 4 vCPUs (AMD EPYC).", "Our DFT code, HSE06 single point with band energies (20 atoms, 28 k-points, bands at 4 k-points): 42 s on 16 vCPUs (AMD EPYC).", "Our DFT code, r²SCAN single point with band energies (20 atoms, 100 k-points, bands at 4 k-points): 10 s on 4 vCPUs (AMD EPYC).", "Our DFT code, r²SCAN DFPT Γ-point phonons, permittivity and Born charges with their ground state (20 atoms, 4×4×4 k-mesh, further k-points of its own for the field's response): 20 s on 16 vCPUs (AMD EPYC).", "pydefect, finite-size charge corrections, 12 runs: 2 to 3 s each on 4 vCPUs, summing to 27 s.", "Its runs, timed or not, include those on the perfect crystal, and the semilocal search for the defect's structures."]}}